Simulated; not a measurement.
{"series": "Ions by the loss of Br from MCl4Br, in the gas", "what_changes": "the central atom, M", "about": "These values are gathered from the members' own records, and the series may have further members that aren't given here. A pair of members is compared in the methods that have both. The methods disagree on it if two put it in opposite orders, each by more than any stated margin, and it's otherwise too close to tell if one is within that margin. Signs are counted likewise. A percentage is null where the mean size is within the margin. Agreement between methods doesn't show that they're right.", "quantities": [{"quantity": "the threshold at 0 K of dissociative attachment, with the electron on what is lost, in eV", "methods_and_checks": ["A threshold is the least energy that an electron has to bring for the parts at rest, with no barrier or resonance calculated, and a negative one means that the step gives out energy. Single points in PySCF, in a triple-zeta basis with diffuse functions (quadruple zeta for CCSD(T)), on ωB97X-D3(BJ) structures, with a shared spin–orbit shift and, unless the value is vertical, zero-point energy. A member may never have been made. Each ion has the lowest form that any start reached. Other isomers weren't searched for, and may lie lower. Thresholds of attachment aren't checked against measurements."], "members": [{"member": "e⁻ + TaCl4Br → TaCl4 + Br⁻", "ωB97M-V": -0.49, "PBE0-D3(BJ)": -0.29, "r²SCAN-D4": -0.22, "B2GP-PLYP-D3(BJ)": -0.13, "CCSD(T)": -0.35}, {"member": "e⁻ + MoCl4Br → MoCl4 + Br⁻", "ωB97M-V": -2.23, "PBE0-D3(BJ)": -1.97, "r²SCAN-D4": -1.82, "B2GP-PLYP-D3(BJ)": -1.73, "CCSD(T)": -1.99}, {"member": "e⁻ + WCl4Br → WCl4 + Br⁻", "ωB97M-V": -1.3, "PBE0-D3(BJ)": -1.08, "r²SCAN-D4": -1.01, "B2GP-PLYP-D3(BJ)": -0.91, "CCSD(T)": -1.15}], "agreement": {"margin": 0.05, "all methods": {"on_each_member's_sign": {"agree": 3, "disagree": 0}, "on_each_pair's_order": {"agree": 3, "disagree": 0}}, "PBE0-D3(BJ) against ωB97M-V": {"on_each_member's_sign": {"agree": 3, "disagree": 0}, "on_each_pair's_order": {"agree": 3, "disagree": 0}, "mean_difference": 0.227, "mean_absolute_difference_as_percent_of_the_mean_size": 16.9, "mean_absolute_difference_in_changes_between_members_as_percent_of_their_mean_size": 3.4}, "r²SCAN-D4 against ωB97M-V": {"on_each_member's_sign": {"agree": 3, "disagree": 0}, "on_each_pair's_order": {"agree": 3, "disagree": 0}, "mean_difference": 0.323, "mean_absolute_difference_as_percent_of_the_mean_size": 24.1, "mean_absolute_difference_in_changes_between_members_as_percent_of_their_mean_size": 8.0}, "B2GP-PLYP-D3(BJ) against ωB97M-V": {"on_each_member's_sign": {"agree": 3, "disagree": 0}, "on_each_pair's_order": {"agree": 3, "disagree": 0}, "mean_difference": 0.417, "mean_absolute_difference_as_percent_of_the_mean_size": 31.1, "mean_absolute_difference_in_changes_between_members_as_percent_of_their_mean_size": 8.0}, "CCSD(T) against ωB97M-V": {"on_each_member's_sign": {"agree": 3, "disagree": 0}, "on_each_pair's_order": {"agree": 3, "disagree": 0}, "mean_difference": 0.177, "mean_absolute_difference_as_percent_of_the_mean_size": 13.2, "mean_absolute_difference_in_changes_between_members_as_percent_of_their_mean_size": 5.7}}}, {"quantity": "the threshold at 0 K of dissociative ionisation, in eV", "methods_and_checks": ["A threshold is the least energy that an electron has to bring for the parts at rest, with no barrier or resonance calculated, and a negative one means that the step gives out energy. Single points in PySCF, in a triple-zeta basis with diffuse functions (quadruple zeta for CCSD(T)), on ωB97X-D3(BJ) structures, with a shared spin–orbit shift and, unless the value is vertical, zero-point energy. A member may never have been made. Each ion has the lowest form that any start reached. Other isomers weren't searched for, and may lie lower. The check that follows covers only the members that are marked as within it. On 16 measured thresholds of dissociative ionisation (of halomethanes, three hydrides and three carbonyls), ωB97M-V is off by a mean of 0.25 eV (2.1%), which passes the limit of 3% that was set beforehand, as do its trends."], "members": [{"member": "e⁻ + TaCl4Br → TaCl4⁺ + Br + 2 e⁻", "ωB97M-V": 10.0, "PBE0-D3(BJ)": 10.11, "r²SCAN-D4": 10.13, "B2GP-PLYP-D3(BJ)": 10.13, "CCSD(T)": 10.05}, {"member": "e⁻ + MoCl4Br → MoCl4⁺ + Br + 2 e⁻", "ωB97M-V": 9.97, "PBE0-D3(BJ)": 10.09, "r²SCAN-D4": 10.12, "B2GP-PLYP-D3(BJ)": 10.11, "CCSD(T)": 10.06}, {"member": "e⁻ + WCl4Br → WCl4⁺ + Br + 2 e⁻", "ωB97M-V": 10.18, "PBE0-D3(BJ)": 10.27, "r²SCAN-D4": 10.27, "B2GP-PLYP-D3(BJ)": 10.31, "CCSD(T)": 10.24}], "agreement": {"margin": 0.05, "all methods": {"on_each_member's_sign": {"agree": 3, "disagree": 0}, "on_each_pair's_order": {"agree": 2, "disagree": 0, "too_close_to_tell": 1}}, "PBE0-D3(BJ) against ωB97M-V": {"on_each_member's_sign": {"agree": 3, "disagree": 0}, "on_each_pair's_order": {"agree": 2, "disagree": 0, "too_close_to_tell": 1}, "mean_difference": 0.107, "mean_absolute_difference_as_percent_of_the_mean_size": 1.1, "mean_absolute_difference_in_changes_between_members_as_percent_of_their_mean_size": 14.3}, "r²SCAN-D4 against ωB97M-V": {"on_each_member's_sign": {"agree": 3, "disagree": 0}, "on_each_pair's_order": {"agree": 2, "disagree": 0, "too_close_to_tell": 1}, "mean_difference": 0.123, "mean_absolute_difference_as_percent_of_the_mean_size": 1.2, "mean_absolute_difference_in_changes_between_members_as_percent_of_their_mean_size": 28.6}, "B2GP-PLYP-D3(BJ) against ωB97M-V": {"on_each_member's_sign": {"agree": 3, "disagree": 0}, "on_each_pair's_order": {"agree": 2, "disagree": 0, "too_close_to_tell": 1}, "mean_difference": 0.133, "mean_absolute_difference_as_percent_of_the_mean_size": 1.3, "mean_absolute_difference_in_changes_between_members_as_percent_of_their_mean_size": 4.8}, "CCSD(T) against ωB97M-V": {"on_each_member's_sign": {"agree": 3, "disagree": 0}, "on_each_pair's_order": {"agree": 2, "disagree": 0, "too_close_to_tell": 1}, "mean_difference": 0.0667, "mean_absolute_difference_as_percent_of_the_mean_size": 0.7, "mean_absolute_difference_in_changes_between_members_as_percent_of_their_mean_size": 19.0}}}, {"quantity": "the threshold at 0 K of dissociative attachment, with the electron on what remains, in eV", "methods_and_checks": ["A threshold is the least energy that an electron has to bring for the parts at rest, with no barrier or resonance calculated, and a negative one means that the step gives out energy. Single points in PySCF, in a triple-zeta basis with diffuse functions (quadruple zeta for CCSD(T)), on ωB97X-D3(BJ) structures, with a shared spin–orbit shift and, unless the value is vertical, zero-point energy. A member may never have been made. Each ion has the lowest form that any start reached. Other isomers weren't searched for, and may lie lower. Thresholds of attachment aren't checked against measurements."], "members": [{"member": "e⁻ + TaCl4Br → TaCl4⁻ + Br", "note": "The singlet of TaCl4⁻ lies too close to its triplet to be sure of its spin.", "ωB97M-V": 0.82, "PBE0-D3(BJ)": 1.18, "r²SCAN-D4": 1.41, "B2GP-PLYP-D3(BJ)": 1.36, "CCSD(T)": 1.09}, {"member": "e⁻ + MoCl4Br → MoCl4⁻ + Br", "note": "ωB97M-V is 0.36 eV from CCSD(T) for this value, so the main value is unsure. CCSD(T) is unsure, since its triples move it by 0.88 eV for this value.", "ωB97M-V": -1.93, "PBE0-D3(BJ)": -1.41, "r²SCAN-D4": -1.0, "B2GP-PLYP-D3(BJ)": -1.16, "CCSD(T)": -1.56}, {"member": "e⁻ + WCl4Br → WCl4⁻ + Br", "note": "CCSD(T) is unsure, since its triples move it by 0.62 eV for this value.", "ωB97M-V": -0.37, "PBE0-D3(BJ)": 0.05, "r²SCAN-D4": 0.35, "B2GP-PLYP-D3(BJ)": 0.23, "CCSD(T)": -0.15}], "agreement": {"margin": 0.05, "all methods": {"on_each_member's_sign": {"agree": 2, "disagree": 1}, "on_each_pair's_order": {"agree": 3, "disagree": 0}}, "PBE0-D3(BJ) against ωB97M-V": {"on_each_member's_sign": {"agree": 2, "disagree": 0, "too_close_to_tell": 1}, "on_each_pair's_order": {"agree": 3, "disagree": 0}, "mean_difference": 0.433, "mean_absolute_difference_as_percent_of_the_mean_size": 41.7, "mean_absolute_difference_in_changes_between_members_as_percent_of_their_mean_size": 5.8}, "r²SCAN-D4 against ωB97M-V": {"on_each_member's_sign": {"agree": 2, "disagree": 1}, "on_each_pair's_order": {"agree": 3, "disagree": 0}, "mean_difference": 0.747, "mean_absolute_difference_as_percent_of_the_mean_size": 71.8, "mean_absolute_difference_in_changes_between_members_as_percent_of_their_mean_size": 12.4}, "B2GP-PLYP-D3(BJ) against ωB97M-V": {"on_each_member's_sign": {"agree": 2, "disagree": 1}, "on_each_pair's_order": {"agree": 3, "disagree": 0}, "mean_difference": 0.637, "mean_absolute_difference_as_percent_of_the_mean_size": 61.2, "mean_absolute_difference_in_changes_between_members_as_percent_of_their_mean_size": 8.4}, "CCSD(T) against ωB97M-V": {"on_each_member's_sign": {"agree": 3, "disagree": 0}, "on_each_pair's_order": {"agree": 3, "disagree": 0}, "mean_difference": 0.287, "mean_absolute_difference_as_percent_of_the_mean_size": 27.6, "mean_absolute_difference_in_changes_between_members_as_percent_of_their_mean_size": 5.5}}}]}